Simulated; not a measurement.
{"formula": "Y4N2SeS2", "space_group": "C2/m", "property": "lattice thermal conductivity", "of": {"temperature_K": 300}, "method": {"name": "the phonons' Boltzmann equation with three-phonon, four-phonon and isotope scattering, and wave-like tunnelling between branches, on forces from r²SCAN", "program": "The DFT code, phono3py 4.13 and FourPhonon 1.3, with our own scripts for the force constants", "known_error": "In our test of r²SCAN near 300 K on 44 crystals that are bonded in three dimensions, it lay typically 13% above single crystals' measured values and 50% above polycrystals', and one in ten was off by a factor of 2."}, "notes": ["The crystal is taken as perfectly ordered, and any mixing of its elements on one kind of site, as in a solid solution, would usually lower the conductivity, and greatly if their masses differ widely.", "The conductivity is a mean over directions, for the perfect lattice as it is at 0 K, whether or not that survives to this temperature.", "The force constants were fitted to the forces in 158 randomly displaced supercells, with Born charges found by perturbation theory with r²SCAN.", "The strongest bonds set the cubic forces' share, which says little of a loosely held atom.", "The carriers' medians are weighted by the heat that each mode carries, and that of the free path needn't be the product of the other two. These medians follow whichever modes still carry the heat, so more scattering can raise them.", "The carriers' speed along a direction is only its part that way, and the figures that name no direction are of the mean.", "Branches are counted from the lowest at each wavevector.", "The phonons' mesh has 1,050 wavevectors, and a listed mode's share of the heat is that of all its equivalent wavevectors together. The modes nearest Γ also stand for the longer waves that the mesh misses, so their shares, and those of the lowest frequencies, depend on the mesh.", "Tunnelling between branches is in the conductivity, and is left out of the shares of the heat and of the medians.", "An element's sites are numbered in the order in which the structure lists them.", "Wavevectors q are in the reciprocal axes of the conventional cell.", "The remaining notes are on the crystal's structure and ground state.", "The gap in r²SCAN is typically 20 to 30% too narrow, by our tests."], "structure": {"cell": {"a": 12.991, "b": 3.854, "c": 10.015, "beta": 128.26}, "sites": [["Y", "4i", 0.2411, 0, 0.3551], ["Y", "4i", 0.4378, 0, 0.1547], ["N", "4i", 0.3563, 0, 0.6364], ["Se", "2a", 0, 0, 0], ["S", "4i", 0.1746, 0, 0.7822]], "relaxed_in": "r²SCAN", "starting_structure": "a calculated one, made by putting other elements into a structure from the Materials Project or the Crystallography Open Database and relaxing it with the learned potential PET-OMat"}, "values": {"conductivity_W_per_m_K": 7.3, "conductivity_by_axis_W_per_m_K": {"a": 5.7, "b": 11, "c": 6.3}, "principal_conductivities_W_per_m_K": [4.8, 6.4, 11], "isotopically_pure_conductivity_W_per_m_K": 7.4, "conductivity_in_100_nm_grains_W_per_m_K": 4.6, "conductivity_by_axis_within_one_100_nm_grain_W_per_m_K": {"a": 3.2, "b": 6.9, "c": 3.8}, "frequency_below_which_heat_is_carried_in_100_nm_grains_cm-1": {"50%": 85, "90%": 200}, "percent_of_heat_by_the_lowest_three_branches_in_100_nm_grains": 61, "lattice_thermal_diffusivity_mm2_per_s": 4.4, "isochoric_heat_capacity_MJ_per_m3_K": 1.65, "heat_carriers": {"median_free_path_nm": 47, "median_speed_km_per_s": 2.8, "median_lifetime_ps": 15, "percent_of_heat_capacity_that_carries_half_the_heat": 1.5}, "heat_carriers_along_the_best_direction": {"median_speed_km_per_s": 2.4, "median_lifetime_ps": 14, "percent_of_heat_capacity_that_carries_half_the_heat": 1.1}, "heat_carriers_along_the_worst_direction": {"median_speed_km_per_s": 2.0, "median_lifetime_ps": 14, "percent_of_heat_capacity_that_carries_half_the_heat": 0.8}, "frequency_below_which_heat_is_carried_cm-1": {"50%": 65, "90%": 158}, "percent_of_heat_by_frequency_cm-1": {"0 to 50": 36, "50 to 100": 40, "100 to 150": 13, "150 to 200": 5, "200 to 250": 1, "250 to 300": 1, "over 300": 4}, "percent_of_heat_by_branch": {"1": 30, "2": 23, "3": 21, "4": 4, "5": 3, "6": 2, "7 to 27": 17}, "modes_that_carry_the_most_heat": [{"branch": 2, "at": "q = (1/5, 1/15, −1/7)", "equivalent_wavevectors": 4, "frequency_cm-1": 27, "speed_km_per_s": 3.2, "lifetime_ps": 170, "percent_of_heat": 3.1}, {"branch": 1, "at": "q = (0, 1/15, 0)", "equivalent_wavevectors": 2, "frequency_cm-1": 18, "speed_km_per_s": 3.1, "lifetime_ps": 270, "percent_of_heat": 2.9}, {"branch": 1, "at": "q = (1/5, 1/15, −1/7)", "equivalent_wavevectors": 4, "frequency_cm-1": 23, "speed_km_per_s": 3.0, "lifetime_ps": 130, "percent_of_heat": 2.1}, {"branch": 3, "at": "q = (1/5, 0, −1/7)", "equivalent_wavevectors": 2, "frequency_cm-1": 32, "speed_km_per_s": 5.7, "lifetime_ps": 66, "percent_of_heat": 2.0}, {"branch": 1, "at": "q = (1/5, 0, −1/7)", "equivalent_wavevectors": 2, "frequency_cm-1": 15, "speed_km_per_s": 2.9, "lifetime_ps": 230, "percent_of_heat": 1.9}, {"branch": 3, "at": "q = (0, 1/15, 0)", "equivalent_wavevectors": 2, "frequency_cm-1": 35, "speed_km_per_s": 6.0, "lifetime_ps": 47, "percent_of_heat": 1.9}, {"branch": 3, "at": "q = (0, 1/15, 1/7)", "equivalent_wavevectors": 4, "frequency_cm-1": 47, "speed_km_per_s": 5.5, "lifetime_ps": 25, "percent_of_heat": 1.3}, {"branch": 3, "at": "q = (1/5, 1/15, 0)", "equivalent_wavevectors": 4, "frequency_cm-1": 48, "speed_km_per_s": 5.5, "lifetime_ps": 24, "percent_of_heat": 1.3}], "heat_capacity_weighted_anharmonic_linewidth_percent_of_frequency": 1.1, "cubic_forces_at_classical_thermal_displacements_percent_of_harmonic": 15, "four_phonon_percent_of_heat_carrying_phonons_scattering": 10, "tunnelling_percent_of_conductivity": 2}, "ground_state": {"method": "r²SCAN", "program": "dft", "energy_above_hull_meV_per_atom": 19, "magnetic_order": "none"}, "notes_on_the_results": {"notes": ["The direction of the lowest principal value lies 10° from the normal to b and c.", "The conductivity would be 15% higher without four-phonon scattering, and 2% lower in the relaxation-time approximation.", "Our own correction for the longest sound waves, which phono3py's mesh samples poorly, gives 10% of the conductivity.", "The grains' walls are taken to scatter every phonon. The conductivity in grains includes 0.15 W/(m K) of tunnelling, which was calculated again with the walls' scattering added to the modes' widths. The values by axis within one grain include tunnelling.", "By the fitted force constants, the lowest optical mode at Γ is 101 cm⁻¹, moving the atoms mostly along a, with 74% of its kinetic energy on Y (46% on Y1 and 28% on Y2) and 21% on S; and the lowest mode of the waves that double the cell, at q = (0, 0, 1/2), is 47 cm⁻¹, moving the atoms mostly along a, with 55% of its kinetic energy on Y (34% on Y2 and 21% on Y1), 29% on Se and 13% on S. A mode can be low because its atoms are heavy, so these shares needn't show which atom is held most loosely.", "A separate calculation of its harmonic spectrum, by frozen waves, found no imaginary mode at its own wavevectors."]}, "run_times": {"this_property": ["Drawing of randomly displaced supercells: 2 s on 4 vCPUs (AMD EPYC).", "r²SCAN single point, 96 runs: from 6 s (45 atoms, 6 k-points) to 17 s (45 atoms, 18 k-points) on 16 vCPUs (AMD EPYC), summing to 17 min.", "r²SCAN single point, 66 runs: from 10 s (27 atoms, 2×2×2 k-mesh) to 31 s (36 atoms, 2×2×2 k-mesh) on 4 vCPUs, summing to 22 min.", "r²SCAN DFPT permittivity and Born charges with their ground state (9 atoms, 81 k-points, further k-points of its own for the field's response): 19 s on 16 vCPUs (AMD EPYC).", "phono3py and FourPhonon, phonon Boltzmann transport with three-phonon scattering and randomly sampled four-phonon processes, after a fit of force constants to given forces (9 atoms, 1,050 three-phonon q-points): 4.5 min on 16 vCPUs (Intel Xeon).", "Together these used 7.2 vCPU-hours."]}}